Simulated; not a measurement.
{"formula": "Ca2PdCuN", "space_group": "P4/mmm", "property": "relaxed structure and formation energy", "method": {"name": "r²SCAN", "program": "dft", "known_error": "On compounds other than oxides and halides in our tests, it missed measured formation enthalpies by 0.06 eV per atom and volumes by 1.6% on average. Its competing phases and elements may have used any of our builds. Put on one zero, their energies agreed within 0.13 meV per atom in nine of ten, but about one magnetic run in fifty ended in another state."}, "notes": ["A learned potential took the relaxation's first steps, and DFT finished it. No distortion of lower symmetry was looked for, except any that an order of spins or orbitals brings, so the crystal may be unstable against one.", "The hull is built from a list of measured and predicted phases of these elements, in the same method. Most of those were relaxed by a learned potential and then loosely by DFT, which in a few left the potential's cell as it was.", "In our tests the cohesive energies of 22 transition metals missed by 0.4 eV per atom on average, and a compound carries its elements' errors in proportion.", "The formation energy is relative to fcc Ca, fcc Pd (ferromagnetic in r²SCAN, unlike the real metal; the moments lower that metal by about 10 meV per Pd atom), fcc Cu and N₂ molecules.", "Our list of phases has no other structure of this formula, so none was compared."], "caution": "Some of these results are doubtful; see the notes after them.", "values": {"formation_energy_eV_per_atom": -0.609, "energy_above_hull_meV_per_atom": 94, "cohesive_energy_eV_per_atom": 4.0, "band_gap_eV": 0.0, "states_at_fermi_level_per_eV_per_atom": 0.08, "unenhanced_sommerfeld_coefficient_mJ_per_K2_per_mol_of_atoms": 0.18, "density_g_per_cm3": 4.92, "volume_Å3_per_atom": 17.82, "magnetic_order": "none", "dimensions_of_bonding": 3, "is_polar": false, "nearest_neighbours_Å": {"Cu–N": 1.85, "Ca–N": 2.46, "Ca–Pd": 3.07}, "neighbours": {"Ca": "2 N at 2.46 Å (180° apart), 4 Pd at 3.07 Å and 4 Cu at 3.07 Å", "Pd": "8 Ca at 3.07 Å and 4 Cu at 3.47 Å", "Cu": "2 N at 1.85 Å (180° apart), 8 Ca at 3.07 Å and 4 Pd at 3.47 Å", "N": "2 Cu at 1.85 Å (180° apart) and 4 Ca at 2.46 Å [NCu₂Ca₄ octahedron]"}, "shortest_distances_of_other_pairs_Å": {"Ca–Ca": 3.47, "Pd–Pd": 3.69, "Cu–Cu": 3.69}, "lowest_mixture_of_other_formulas": [{"formula": "Ca2Pd3Cu", "space_group": "R-3m", "share_of_atoms": 0.4, "formation_energy_eV_per_atom": -0.629, "structure_is_from": "Alexandria"}, {"formula": "Ca5Cu2N4", "space_group": "P4/ncc", "share_of_atoms": 0.367, "formation_energy_eV_per_atom": -0.798, "structure_is_from": "the Materials Project"}, {"formula": "Ca3N2", "space_group": "Ia-3", "share_of_atoms": 0.167, "formation_energy_eV_per_atom": -0.953, "structure_is_from": "the Materials Project"}, {"formula": "Cu", "share_of_atoms": 0.067}], "energy_above_that_mixture_meV_per_atom": 94}, "structure": {"cell": {"a": 4.911, "c": 3.694}, "sites": [["Ca", "2e", 0, 0.5, 0.5], ["Pd", "1a", 0, 0, 0], ["Cu", "1c", 0.5, 0.5, 0], ["N", "1d", 0.5, 0.5, 0.5]], "relaxed_in": "r²SCAN", "before_relaxation": {"source": "a calculated one from the Alexandria database", "space_group": "P4/mmm", "cell": {"a": 4.949, "c": 3.73}, "sites": [["Ca", "2e", 0, 0.5, 0.5], ["Pd", "1a", 0, 0, 0], ["Cu", "1c", 0.5, 0.5, 0], ["N", "1d", 0.5, 0.5, 0.5]]}}, "notes_on_the_results": {"notes": ["The states at the Fermi level are averaged over about 0.1 eV. Its bands overlap so little that this average may be what gives it most of them, so they and the Sommerfeld coefficient are only rough.", "No lower state came from starting with parallel spins.", "It has no gap, as the valence and conduction bands overlap, by at least 0.03 eV.", "Its bands, in r²SCAN, touch or overlap only slightly, and that functional can close a real gap."]}, "run_times": {"relaxation_and_ground_state": ["The learned potential PET-MAD, first guess at the structure, which DFT may not use (5 atoms): 8 s on 4 vCPUs (AMD EPYC).", "r²SCAN single point, 5 runs (5 atoms): from 5 s (350 k-points, light settings) to 14 s (900 k-points) on 4 vCPUs (Intel Xeon), summing to 41 s.", "r²SCAN relaxation (5 atoms, 432 k-points, 4 steps): 9 s on 4 vCPUs (Intel Xeon).", "r²SCAN single point with band energies, 3 runs (5 atoms, 504 k-points): from 7 s (bands at 34 k-points) to 16 s (bands at 241 k-points) on 4 vCPUs (Intel Xeon), summing to 31 s.", "r²SCAN single point with band energies (5 atoms, 504 k-points, bands at 741 k-points): 7 s on 16 vCPUs (Intel Xeon).", "Together these used 7.8 vCPU-minutes."]}}